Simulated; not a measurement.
{"formula": "Tm2CoIn8", "space_group": "P4/mmm", "property": "relaxed structure and formation energy", "method": {"name": "r²SCAN", "program": "our DFT code", "known_error": "On magnetic metals in our tests, it missed measured formation enthalpies by 0.08 eV per atom and volumes by 2% on average. Its competing phases and elements may have used one too. Put on one zero, their energies agreed within 0.13 meV per atom in nine of ten, but about one magnetic run in fifty ended in another state."}, "notes": ["A learned potential took the relaxation's first steps, and DFT finished it. No distortion of lower symmetry was looked for, except any that an order of spins or orbitals brings, so the crystal may be unstable against one.", "The hull is built from a list of measured and predicted phases of these elements, in the same method. Most of those were relaxed by a learned potential and then loosely by DFT, which in a few left the potential's cell as it was.", "The states at the Fermi level are averaged over about 0.1 eV.", "A label such as In1 counts that element's sites, in the structure's order.", "Our list of phases has no other structure of this formula, so none was compared.", "Tm is calculated as trivalent, with its 4f electrons held in the core, so their moment and levels are left out. Its PAW file is pslibrary's, regenerated with an added f projector that was set by agreement with VASP.", "Holding 4f in the core leaves false steps in formation energy from one lanthanide to the next. The energy above the hull mostly cancels these steps. r²SCAN puts the magnetic metals Cr, Fe and Co too low in energy beside many of their compounds, so one that has been made can seem unstable, most of all where that element is among its competing phases. In our tests, the formation energies of CoSb, Co₂P, Zr₂Co, HfCo₂, FeGe, FeSi and Cr₃Si lay about 0.1 to 0.2 eV per atom above measured ones, but those of Pt's alloys with Cr or Fe (CrPt₃, FePt, FePt₃ and Fe₃Pt) lay about as far below. A frozen 4f shell overstates the lanthanides' contraction. In our r²SCAN tests against measured cells, insulators' volumes were typically 2% too large with Pr or Nd and 1 to 2% too small with Dy to Tm, against 0.5% too large with Y, La or Lu."], "caution": "Some of these results are doubtful; see the notes after them.", "values": {"formation_energy_eV_per_atom": -0.353, "energy_above_hull_meV_per_atom": 0, "band_gap_eV": 0.0, "states_at_fermi_level_per_eV_per_atom": 0.37, "unenhanced_sommerfeld_coefficient_mJ_per_K2_per_mol_of_atoms": 0.87, "density_g_per_cm3": 8.84, "volume_Å3_per_atom": 22.45, "magnetic_order_without_4f_moments": "antiferromagnetic", "kind_of_order_is_decided_in_this_method": false, "net_moment_without_4f_moments_μB_per_formula_unit": 0.0, "dimensions_of_bonding": 3, "is_polar": false, "nearest_neighbours_Å": {"Co–In": 2.69, "In–In": 2.87, "Tm–In": 3.19}, "neighbours": {"Tm": "12 In (4 at 3.19, 4 at 3.21 and 4 at 3.24 Å)", "Co": "8 In at 2.69 Å [cube]", "In1": "8 In (4 at 3.21 and 4 at 3.24 Å) and 4 Tm at 3.24 Å [cuboctahedron]", "In2": "8 In (4 at 3.19 and 4 at 3.24 Å) and 4 Tm at 3.21 Å [cuboctahedron]", "In3": "2 Co at 2.69 Å, 7 In (1 at 2.87, 2 at 3.19 and 4 at 3.21 Å) and 2 Tm at 3.19 Å"}, "shortest_distances_of_other_pairs_Å": {"Tm–Co": 3.69}, "lowest_mixture_of_other_formulas": [{"formula": "TmCoIn5", "space_group": "P4/mmm", "share_of_atoms": 0.636, "formation_energy_eV_per_atom": -0.279, "structure_is_from": "the Materials Project"}, {"formula": "TmIn3", "space_group": "Pm-3m", "share_of_atoms": 0.364, "formation_energy_eV_per_atom": -0.477, "structure_is_from": "the Materials Project"}], "energy_above_that_mixture_meV_per_atom": -2}, "structure": {"cell": {"a": 4.536, "c": 12}, "sites": [["Tm", "2g", 0, 0, 0.3072], ["Co", "1a", 0, 0, 0], ["In", "2e", 0, 0.5, 0.5], ["In", "2h", 0.5, 0.5, 0.3067], ["In", "4i", 0, 0.5, 0.1197]], "relaxed_in": "r²SCAN", "before_relaxation": {"source": "a calculated one from the Materials Project", "space_group": "P4/mmm", "cell": {"a": 4.588, "c": 12.189}, "sites": [["Tm", "2g", 0, 0, 0.3075], ["Co", "1a", 0, 0, 0], ["In", "2e", 0, 0.5, 0.5], ["In", "2h", 0.5, 0.5, 0.3039], ["In", "4i", 0, 0.5, 0.1198]]}}, "notes_on_the_results": {"notes": ["The formation energy is relative to hcp Tm (taken without spin, though weak 5d moments would lower it by about 25 meV per atom), ferromagnetic fcc Co (lower in r²SCAN than its usual form) and tetragonal In.", "The relaxed crystal is itself among the listed phases, one from the Materials Project, and the Materials Project or the COD lists a sample in its space group.", "The magnetic order is undecided, since the lowest states are too close to rank with confidence. Only some starts reach its moments, and DFT often gives such a metal moments that the real one lacks, so this one's may not be real."]}, "run_times": {"relaxation_and_ground_state": ["The learned potential PET-OMat, first guess at the structure, which DFT may not use (11 atoms): 12 s on 4 vCPUs (AMD EPYC).", "Our DFT code, r²SCAN single point, 13 runs: from 8 s (11 atoms, 36 k-points, spin-polarised) to 3.5 min (22 atoms, 256 k-points, spin-polarised) on 4 vCPUs, summing to 11 min.", "Our DFT code, r²SCAN single point (22 atoms, 64 k-points, spin-polarised, light settings): 26 s on 16 vCPUs (AMD EPYC).", "Our DFT code, r²SCAN relaxation, 3 runs (11 atoms, 144 k-points): from 18 s (2 steps) to 2.1 min (spin-polarised, 5 steps) on 4 vCPUs, summing to 3.0 min.", "Our DFT code, r²SCAN single point with band energies (22 atoms, 256 k-points, bands at 91 k-points, spin-polarised): 86 s on 16 vCPUs (AMD EPYC).", "Together these used 87 vCPU-minutes."]}}